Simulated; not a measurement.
{"formula": "Na2MnGe2Se6", "space_group": "I4/mcm", "property": "an insulator's band gap by Slater's half-occupation idea, a semilocal stand-in for GW", "method": {"name": "the DFT-1/2 method, starting from the crystal as relaxed in r²SCAN+rVV10", "program": "VASP 6.6.1; Quantum ESPRESSO 7.5 for the free atoms' tabulated potentials", "run_in": "PBEsol-1/2", "in_general": "Ferreira, Marques and Teles's method (2008) adds to PBEsol the change in an atom's potential on losing half an electron, cut off to give the widest gap. It is self-consistent, without spin–orbit coupling. Against Tran and Blaha's measured gaps (2017), ours average 0.3 eV too wide for 32 semiconductors (at worst 1.0), and too narrow for five wide-gap oxides (0.5), seven wide-gap halides (1.0), and copper(I) oxide and halides (0.9). Quantum ESPRESSO's atomic code gives that change in the potential, and VASP the levels. Our own scripts trim the change, add it to the PAW data, choose the shells and radii, and find the band edges.", "caveats": ["The method is poor for magnets. In our tests the gaps of Fe₂O₃, MnO and NiO lay 0.6, 1.6 and 3.3 eV under the measured ones, Cr₂O₃'s wasn't widened, and CoO's and EuO's stayed closed. Both spins have the same correction here, but Doumont, Tran and Blaha (2019) did little better on the first five with one that depends on the spin. It can also err the other way: ferromagnetic GdN got a least direct gap of 1.9 eV, for a measured optical gap of 0.9 (Trodahl et al., 2007).", "Its base functional and its rule for d shells were kept here partly because the alternatives overshot measured gaps further, and this crystal may have been among those compared."]}, "notes": ["The method is poor for magnets. In our tests the gaps of Fe₂O₃, MnO and NiO lay 0.6, 1.6 and 3.3 eV under the measured ones, Cr₂O₃'s wasn't widened, and CoO's and EuO's stayed closed. Both spins have the same correction here, but Doumont, Tran and Blaha (2019) did little better on the first five with one that depends on the spin. It can also err the other way: ferromagnetic GdN got a least direct gap of 1.9 eV, for a measured optical gap of 0.9 (Trodahl et al., 2007)."], "caution": "Some of these results are doubtful; see the notes after them.", "structure": {"cell": {"a": 7.745, "c": 18.98}, "sites": [["Na", "8f", 0, 0, 0.1116], ["Mn", "4b", 0, 0.5, 0.25], ["Ge", "8g", 0, 0.5, 0.0848], ["Se", "8h", 0.1639, 0.6639, 0], ["Se", "16l", 0.1712, 0.6712, 0.3411]], "relaxed_in": "r²SCAN+rVV10", "starting_structure": "a measured one from the Crystallography Open Database"}, "values": {"band_gap_in_PBEsol-1/2_in_eV": 1.62, "excess_of_the_least_direct_gap_over_the_band_gap_in_PBEsol-1/2_in_eV": 0.02}, "notes_on_the_results": {"notes": ["Band gap in PBEsol-1/2, by VASP, on the structure and in the magnetic order that r²SCAN+rVV10 gave: 1.62 eV, indirect. The least direct gap is 1.64 eV. That is in the zone of the magnetic cell, which is twice as large as the crystal's primitive cell and folds its bands.", "In plain PBEsol, the valence top's projection on the atoms' orbitals is 53% Se p and 41% Mn d. Half an electron was taken from each of Se 4p and Mn 3d.", "The radii were scanned on a coarser k-mesh, where plain PBEsol gives a gap of 1.07 eV. Each shell was scanned with the other kept shells corrected. With Se 4p's potential cut off at 1.60, 1.88 and 2.20 Å, the gap is 1.57, 1.62 and 1.52 eV, against 1.09 without it, so 1.83 Å was taken, at the peak of a curve through those. With Mn 3d's potential cut off at 0.76, 0.89 and 1.04 Å, the gap is 1.60, 1.62 and 1.59 eV, against 1.32 without it, so 0.88 Å was taken, at the peak of a curve through those.", "With the correction, the projection is 56% Se p and 41% Mn d at the valence top, and 37% Se p, 29% Mn d and 27% Ge s at the conduction bottom. Both edges have much Se p in them. The correction lowers all of a shell's orbitals alike, so the method is unreliable for such a gap.", "Band gap in r²SCAN+rVV10 itself, by our DFT code in the ground state: 1.57 eV, indirect.", "Moments within atomic spheres in PBEsol-1/2: Mn 4.30 μB (r²SCAN+rVV10 has 4.29)."], "on_the_method": {"caveats": ["With the correction, the projection is 56% Se p and 41% Mn d at the valence top, and 37% Se p, 29% Mn d and 27% Ge s at the conduction bottom. Both edges have much Se p in them. The correction lowers all of a shell's orbitals alike, so the method is unreliable for such a gap."]}}, "run_times": {"this_calculation": ["VASP, PBEsol-1/2 ground state and band-edge search, with the coarser runs that choose the correction (44 atoms, 18 k-points, spin-polarised): 73 min on 60 vCPUs (Intel Xeon)."]}}